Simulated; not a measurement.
{"formula": "Li4MnFeO6", "space_group": "C2", "property": "Bader charges", "method": {"name": "r²SCAN+U (U = 1.7 eV on Mn and 2.5 eV on Fe), with Bader's analysis of the density", "program": "our DFT code", "known_error": "In our tests on over 100 crystals, our DFT code's and VASP's mean charges of an element differed by 0.01 e in the median, and by about 0.3 e at most, in perchlorates, where our DFT code's match a calculation with all the electrons."}, "notes": ["Sites are numbered by element in the order of the structure's list, and are given only where an element's atoms differ by 0.05 e or more.", "A Bader charge is not an oxidation state: in a salt it's usually smaller, and in an alloy it also counts how the atoms share the space.", "Our own script averages the atoms' charges, and gives any maximum of the density on a bond between two like atoms of a non-metal or metalloid to those atoms.", "The remaining notes are on the crystal's structure and ground state.", "In our tests on oxides, the gap in r²SCAN with a U missed measured ones by 0.5 eV on average, and was about as often too wide as too narrow.", "r²SCAN+U can choose the wrong magnetic order, or give one to a crystal that really has none."], "values": {"mean_charges_e": {"Li": 0.9, "Mn": 1.98, "Fe": 1.94, "O": -1.25}, "charges_of_unlike_sites_e": {"O1": -1.3, "O2": -1.27, "O3": -1.2}, "mean_basin_volumes_Å3": {"Li": 2.8, "Mn": 6.5, "Fe": 6.7, "O": 12.7}}, "structure": {"cell": {"a": 4.91, "b": 8.67, "c": 4.98, "beta": 108.28}, "sites": [["Li", "2a", 0, 0, 0], ["Li", "2a", 0, 0.3187, 0], ["Li", "2a", 0, 0.65, 0], ["Li", "2b", 0, 0.1577, 0.5], ["Mn", "2b", 0, 0.4963, 0.5], ["Fe", "2b", 0, 0.829, 0.5], ["O", "4c", 0.2229, 0.653, 0.7288], ["O", "4c", 0.2372, 0.4822, 0.2676], ["O", "4c", 0.243, 0.8385, 0.2814]], "relaxed_in": "r²SCAN+U (U = 1.7 eV on Mn and 2.5 eV on Fe)", "starting_structure": "a calculated one from the Open Quantum Materials Database"}, "ground_state": {"method": "r²SCAN+U", "program": "our DFT code", "energy_above_hull_meV_per_atom": 10, "magnetic_order": "antiferromagnetic"}, "run_times": {"this_property": ["Our DFT code, r²SCAN+U single point with Bader charges (24 atoms, 224 k-points, spin-polarised): 69 s on 16 vCPUs (Intel Xeon)."]}}